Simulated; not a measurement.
{"formula": "YFeGe2O7", "space_group": "C2/m", "property": "electronic permittivity and Born charges", "method": {"name": "HSE06 perturbation theory, with the ions held, on the structure from r²SCAN+U (U = 2.5 eV on Fe), in its magnetic order", "program": "dft", "known_error": "In our tests of HSE06 on 15 magnetic insulators, beside four in which it gave no value or didn't finish, the electronic permittivity was typically 6% from the measured one, and no crystal's mean error was much over 10%, except in two compounds of Eu, whose values were 20 and 51% too high."}, "notes": ["The indices and the reflectance, at normal incidence, hold well below the gap and above the vibrations, and the polarisability is by Clausius and Mossotti's relation. A single permittivity is a mean over directions, and the single index and the reflectance follow from the mean electronic permittivity. The principal indices are listed lowest first, and the birefringence is their spread.", "Tensors have x along a and y in the plane of a and b, and a Born tensor is that of the atom at its site's listed position, with a row for each direction of the field. An element's sites are numbered in the structure's order.", "The structure's stability wasn't tested in HSE06.", "The remaining notes are on the crystal's structure and ground state.", "In our tests on oxides, the gap in r²SCAN with a U missed measured ones by 0.5 eV on average, and was about as often too wide as too narrow.", "r²SCAN+U can choose the wrong magnetic order, or give one to a crystal that really has none."], "structure": {"cell": {"a": 10.761, "b": 8.515, "c": 6.712, "beta": 117.64}, "sites": [["Y", "4g", 0, 0.2112, 0], ["Fe", "4h", 0, 0.3029, 0.5], ["Ge", "4i", 0.2211, 0, 0.516], ["Ge", "4i", 0.3006, 0, 0.0707], ["O", "4i", 0.1303, 0, 0.0297], ["O", "4i", 0.3167, 0, 0.8142], ["O", "4i", 0.3682, 0, 0.4648], ["O", "8j", 0.1122, 0.3217, 0.8297], ["O", "8j", 0.1125, 0.1649, 0.4036]], "relaxed_in": "r²SCAN+U (U = 2.5 eV on Fe)", "starting_structure": "a measured one from the Crystallography Open Database"}, "values": {"electronic_permittivity": 3.66, "refractive_index": 1.91, "principal_refractive_indices": [1.888, 1.908, 1.946], "birefringence": 0.058, "reflectance_below_the_gap": 0.098, "electronic_polarisability_Å3_per_formula_unit": 15.3, "electronic_permittivity_tensor": [[3.72, 0, -0.1], [0, 3.64, 0], [-0.1, 0, 3.63]], "born_charges_e": [{"site": "Y", "mean": 3.85, "tensor": [[3.87, 0, -0.53], [0, 3.78, 0], [-0.53, 0, 3.89]]}, {"site": "Fe", "mean": 3.62, "tensor": [[3.65, 0, -0.31], [0, 3.62, 0], [-0.11, 0, 3.6]]}, {"site": "Ge1", "mean": 3.73, "tensor": [[3.93, 0, 0.25], [0, 3.64, 0], [0.15, 0, 3.64]]}, {"site": "Ge2", "mean": 3.67, "tensor": [[3.61, 0, -0.09], [0, 3.29, 0], [-0.23, 0, 4.12]]}, {"site": "O1", "mean": -2.16, "tensor": [[-2.82, 0, -0.16], [0, -2.18, 0], [-0.28, 0, -1.47]]}, {"site": "O2", "mean": -2.08, "tensor": [[-1.55, 0, 0.28], [0, -1.45, 0], [0.42, 0, -3.26]]}, {"site": "O3", "mean": -2.21, "tensor": [[-2.91, 0, 0.15], [0, -2.06, 0], [0.26, 0, -1.65]]}, {"site": "O4", "mean": -2.09, "tensor": [[-1.8, -0.59, 0.11], [-0.65, -1.95, -0.11], [0.13, -0.13, -2.53]]}, {"site": "O5", "mean": -2.12, "tensor": [[-2.1, 0.83, 0.09], [1.01, -2.37, 0.14], [0.04, 0.18, -1.9]]}]}, "ground_state": {"method": "r²SCAN+U", "program": "dft", "energy_above_hull_meV_per_atom": 24, "magnetic_order": "antiferromagnetic"}, "notes_on_the_results": {"notes": ["The remaining notes are on the crystal's structure and ground state.", "The crystal's relaxation began in space group P2_1/m with 44 atoms in the primitive cell, and ended within 0.03 Å of the higher symmetry of space group C2/m."]}, "run_times": {"this_property": ["HSE06 single point (44 atoms, 9 k-points, spin-polarised): 81 s on 16 vCPUs (AMD EPYC).", "HSE06 DFPT permittivity and Born charges with their ground state (44 atoms, 9 k-points, further k-points of its own for the field's response, spin-polarised): 11 min on 32 vCPUs (AMD EPYC).", "Together these used 6.4 vCPU-hours."]}}